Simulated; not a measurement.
{"material": "ScNi₂ on AlGaSb₂(110)", "family": "metallic compounds on III–V and II–VI semiconductors", "design": {"semiconductor": "AlGaSb2", "face": "(110)", "contact": "ScNi2"}, "name": "ScNi₂ on AlGaSb₂(110)", "semiconductor": "AlGaSb2", "semiconductor_face": "(110)", "contact": "ScNi2", "contact_structure": "relaxed from COD 1522484", "contact_space_group": "Fd-3m", "spin": "none, so any magnetic order is left out", "terminating_element": null, "segregated_element": null, "method": "Periodic cells of alternating semiconductor and contact, each with two interfaces and its own orientation of the contact, which takes the strain. The learned potential PET-MAD chose each cell's endings and arrangement. Our DFT code then relaxed all but the semiconductor's middle in r²SCAN (PAW, 480 eV). A barrier joins r²SCAN's Fermi level to the bulk's HSE06 band edges through the electrostatic potential in that middle, with spin–orbit coupling in the valence edge. It and the interface energy are means of the cell's two interfaces. The interface energy is against the bulk semiconductor and the strained contact, whose strain energy is the learned potential's, at the chemical potentials given, and against the pure element for any added atoms. A relaxation has settled once its forces are under 0.12 eV/Å and the next step promises under 0.03 eV, or once they are under 0.35 eV/Å and two steps have gained under 0.03 eV.", "check_against_measurements": {"summary": "This method failed its comparison with measurements on such contacts. Against 47 published barriers of cleanly laid contacts on III–V crystals, nearly all pure metals and two on an antimony-covered face, it was 0.30 eV off (root mean square), and 0.19 eV too low on average. The difference between two contacts on one crystal was 0.22 eV off, which is worse than the 0.17 eV of predicting none, though the difference between two semiconductors under one metal did beat that. These compounds, the ordered alloys and interface energies are unchecked. So these values are this method's, and aren't known to be a real contact's.", "properties": {}}, "notes": ["every interface is clean and at 0 K; the search lets the outer 3 to 4 Å of each crystal mix, which for a reactive metal can take up most or all of the contact, as that may be only 11 Å thick", "the search is short and can miss the lowest arrangement, and the barriers have no image lowering or band bending", "the k-mesh is shifted to leave out the zone's centre, so states at a band's very edge aren't sampled; a negative barrier means that the Fermi level lies in the band, and its size is rough", "VASP supplied the band edges' small steps from the k-mesh to the true extrema, and the spin–orbit shift", "AlGaSb₂ is an ordered crystal, which stands for the alloy with equal parts", "a parent compound's calculated gap is 0.2 to 0.4 eV too narrow, so this crystal's is probably narrower than the real alloy's"], "caution": "Some of these results are doubtful; see the notes after them.", "electron_barrier_eV": 0.27, "hole_barrier_eV": 0.58, "hse06_band_gap_eV": 0.85, "interface_energy_J_per_m2": 0.3, "values_are": "means over the cells", "cells_without_a_result": 0, "barrier_standard_error_eV": 0.1, "barrier_standard_error_is": "from the 0.14 eV by which such a contact's cells usually scatter", "chemical_potentials_against_the_elements_eV": {"Al": -0.33, "Ga": -0.33, "Sb": -0.17, "Sc": -0.75, "Ni": -0.38}, "cells": [{"contact_face": "(111)", "contact_strains_percent": [3.9, 1.6], "area_angstrom2": 107.2, "formula": "Al28Ga28Ni65Sb57Sc42", "electron_barrier_eV": 0.24, "hole_barrier_eV": 0.61, "interface_energy_J_per_m2": 0.32, "k_mesh": [4, 2, 1], "largest_force_eV_per_angstrom": 0.055, "relaxation_settled": true, "thickest_mixed_layer_angstrom": 4.3, "contact_atoms": 107, "contact_atoms_over_3.6_angstrom_from_the_semiconductors": 68, "structure_from_the_learned_potential": {"lattice_angstrom": [[-8.716, 0.0, 0.0], [-4.358, -12.304, 0.0], [-4.569, -3.974, 44.606]], "species": ["Ni", "Ni", "Ni", "Ni", "Ni", "Ni", "Ni", "Ni", "Ni", "Ni", "Ni", "Ni", "Ni", "Ni", "Ni", "Sc", "Sc", "Sc", "Sc", "Sc", "Al", "Ni", "Ni", "Ni", "Ni", "Sb", "Ni", "Sc", "Sc", "Sc", "Al", "Sb", "Al", "Sb", "Sb", "Sb", "Sb", "Sc", "Al", "Sc", "Sc", "Sb", "Sb", "Ga", "Ga", "Ga", "Sb", "Ga", "Sb", "Al", "Al", "Sb", "Sb", "Al", "Al", "Sb", "Sb", "Ga", "Sb", "Sb", "Ga", "Ga", "Ga", "Sb", "Sb", "Al", "Sb", "Al", "Sb", "Al", "Sb", "Al", "Ga", "Sb", "Ga", "Sb", "Ga", "Sb", "Ga", "Sb", "Sb", "Al", "Sb", "Al", "Sb", "Al", "Sb", "Al", "Ga", "Sb", "Ga", "Sb", "Ga", "Sb", "Ga", "Sb", "Sb", "Al", "Sb", "Al", "Sb", "Al", "Sb", "Al", "Ga", "Sb", "Ga", "Sb", "Ga", "Sb", "Ga", "Sb", "Sb", "Al", "Sb", "Al", "Al", "Sb", "Al", "Sb", "Ga", "Ga", "Sb", "Sb", "Ga", "Sb", "Sb", "Ga", "Al", "Sb", "Al", "Al", "Sb", "Al", "Sb", "Sb", "Sc", "Sb", "Sb", "Sb", "Sb", "Ga", "Sc", "Ga", "Ga", "Ga", "Sc", "Sc", "Sc", "Sc", "Ni", "Ni", "Sc", "Ni", "Ni", "Ni", "Sc", "Sc", "Sc", "Sc", "Ni", "Ni", "Ni", "Ni", "Ni", "Ni", "Ni", "Ni", "Ni", "Ni", "Ni", "Ni", "Ni", "Ni", "Ni", "Sc", "Sc", "Sc", "Sc", "Sc", "Ni", "Ni", "Ni", "Ni", "Ni", "Sc", "Sc", "Sc", "Sc", "Sc", "Ni", "Ni", "Ni", "Ni", "Ni", "Ni", "Ni", "Ni", "Ni", "Ni", "Ni", "Ni", "Ni", "Ni", "Ni", "Sc", "Sc", "Sc", "Sc", "Sc", "Ni", "Ni", "Ni", "Ni", "Ni", "Sc", "Sc", "Sc", "Sc", "Sc"], "cartesian_positions_angstrom": [[-8.202, -10.83, -18.536], [-1.676, -2.212, -18.458], [-6.038, -9.568, -18.408], [-10.386, -9.548, -18.451], [-10.405, -12.135, -18.406], [-3.856, -8.352, -18.4], [-6.035, -7.112, -18.406], [-6.092, -12.072, -18.369], [-8.248, -0.992, -18.347], [-3.924, -3.452, -18.334], [-10.387, -7.136, -18.369], [-10.356, -4.737, -18.346], [-8.19, -5.92, -18.352], [-6.068, -2.257, -18.255], [-6.055, -4.701, -18.249], [-8.049, -8.393, -17.013], [-8.239, -3.547, -16.925], [-3.91, -5.858, -16.914], [-3.68, -0.898, -16.809], [-4.559, -10.869, -16.68], [-9.634, -10.818, -16.642], [-5.284, -8.208, -16.467], [-0.993, -1.108, -16.41], [-9.496, -6.048, -16.328], [-7.118, -10.73, -16.327], [-2.438, -3.479, -16.176], [-5.415, -3.501, -16.1], [-11.095, -8.318, -16.094], [-6.884, -0.94, -16.043], [-6.695, -5.945, -15.652], [-6.344, -9.156, -14.622], [-11.4, -10.709, -14.532], [-6.978, -3.34, -14.226], [-8.832, -7.654, -14.226], [-4.302, -7.29, -14.2], [-4.783, -1.647, -14.103], [-9.158, -1.642, -14.044], [-8.541, -10.94, -14.066], [-4.314, -4.53, -14.022], [-9.688, -4.792, -13.996], [-2.709, -2.342, -12.291], [-6.335, -10.532, -12.084], [-6.73, -4.846, -12.047], [-8.687, -0.043, -11.931], [-9.078, -6.25, -11.782], [-4.234, 0.001, -11.682], [-10.82, -10.861, -11.685], [-2.718, -5.08, -11.677], [-4.147, -7.276, -10.1], [-6.727, -3.161, -9.939], [-6.273, -8.985, -9.907], [-8.937, -1.637, -9.808], [-8.632, -7.76, -9.714], [-2.323, -3.387, -9.693], [-10.94, -9.066, -9.683], [-4.452, -1.693, -9.666], [-6.498, -10.658, -7.737], [-4.364, -6.212, -7.669], [-6.503, -4.588, -7.662], [-10.951, -10.787, -7.644], [-0.077, -0.027, -7.634], [-8.692, -12.232, -7.603], [-8.639, -6.149, -7.591], [-2.162, -4.733, -7.487], [-8.716, -7.684, -5.448], [-10.896, -9.228, -5.448], [-4.358, -7.684, -5.448], [-6.537, -9.228, -5.448], [-4.358, -1.532, -5.448], [-6.537, -3.076, -5.448], [-8.716, -1.532, -5.448], [-2.179, -3.076, -5.448], [-8.716, -6.152, -3.269], [-10.896, -10.772, -3.269], [-4.358, -6.152, -3.269], [-6.537, -10.772, -3.269], [-4.358, 0.0, -3.269], [-6.537, -4.62, -3.269], [0.0, 0.0, -3.269], [-2.179, -4.62, -3.269], [-8.716, -7.684, -1.09], [-10.896, -9.228, -1.09], [-4.358, -7.684, -1.09], [-6.537, -9.228, -1.09], [-4.358, -1.532, -1.09], [-6.537, -3.076, -1.09], [-8.716, -1.532, -1.09], [-2.179, -3.076, -1.09], [-8.716, -6.152, 1.09], [-10.896, -10.772, 1.09], [-4.358, -6.152, 1.09], [-6.537, -10.772, 1.09], [-4.358, 0.0, 1.09], [-6.537, -4.62, 1.09], [0.0, 0.0, 1.09], [-2.179, -4.62, 1.09], [-8.716, -7.684, 3.269], [-10.896, -9.228, 3.269], [-4.358, -7.684, 3.269], [-6.537, -9.228, 3.269], [-4.358, -1.532, 3.269], [-6.537, -3.076, 3.269], [-8.716, -1.532, 3.269], [-2.179, -3.076, 3.269], [-8.716, -6.152, 5.448], [-10.896, -10.772, 5.448], [-4.358, -6.152, 5.448], [-6.537, -10.772, 5.448], [-4.358, 0.0, 5.448], [-6.537, -4.62, 5.448], [0.0, 0.0, 5.448], [-2.179, -4.62, 5.448], [-4.358, -7.71, 7.594], [-6.556, -9.208, 7.604], [-8.732, -1.556, 7.622], [-6.545, -3.074, 7.608], [-10.891, -9.223, 7.611], [-4.356, -1.556, 7.63], [-2.183, -3.111, 7.642], [-8.726, -7.666, 7.667], [-4.387, -12.255, 9.73], [-8.735, -12.233, 9.726], [-6.503, -4.686, 9.752], [-6.554, -10.748, 9.781], [-4.35, -6.256, 9.799], [-10.922, -10.751, 9.793], [-2.212, -4.66, 9.84], [-8.719, -6.166, 9.897], [-6.512, -3.045, 11.796], [-8.743, -1.496, 11.913], [-2.2, -3.021, 11.931], [-10.963, -9.213, 11.968], [-4.328, -1.353, 11.977], [-6.503, -9.285, 11.999], [-4.402, -7.658, 12.044], [-8.729, -7.748, 12.077], [-6.64, -0.984, 13.93], [-6.177, -10.75, 14.327], [-2.178, -4.075, 14.353], [-10.782, -10.458, 14.342], [-6.578, -3.839, 14.372], [-8.398, -12.281, 14.438], [-4.831, -6.094, 14.483], [-7.849, -7.364, 14.626], [-10.676, -6.8, 14.634], [-0.64, -1.276, 14.772], [-4.252, -2.596, 16.037], [-8.556, -4.991, 16.173], [-8.669, -9.839, 16.279], [-12.522, -11.643, 16.343], [-5.465, -0.232, 16.353], [-1.462, -2.684, 16.425], [-3.321, -8.48, 16.392], [-9.468, -7.345, 16.553], [-5.633, -4.873, 16.558], [-5.688, -9.836, 16.567], [-7.264, -2.331, 16.919], [-2.546, -0.107, 16.962], [-6.63, -7.424, 17.045], [-2.848, -5.17, 17.051], [-0.528, -1.274, 18.347], [-9.208, -3.729, 18.422], [-4.821, -1.325, 18.42], [-9.133, -11.213, 18.416], [-2.674, -2.526, 18.458], [-4.813, -6.197, 18.471], [-7.016, -4.972, 18.503], [-4.818, -3.755, 18.48], [-6.949, -0.145, 18.437], [-7.032, -9.874, 18.52], [-9.143, -8.616, 18.533], [-9.177, -6.171, 18.564], [-4.845, -8.673, 18.528], [-4.941, -11.123, 18.528], [-2.572, -7.376, 18.525], [-7.073, -7.444, 19.996], [-2.616, -4.936, 20.01], [-6.98, -2.55, 19.924], [-2.706, -0.04, 19.944], [-11.334, -9.931, 19.492], [-8.435, -0.087, 20.359], [-8.516, -9.939, 20.414], [-4.084, -7.419, 20.414], [-8.468, -4.909, 20.446], [-4.089, -2.508, 20.412], [-5.455, -9.896, 20.881], [-9.962, -7.512, 20.925], [-5.519, -5.005, 20.872], [-1.155, -2.465, 20.835], [-5.588, -0.018, 20.865], [-12.066, -11.114, 22.32], [-7.742, -8.682, 22.331], [-3.366, -6.205, 22.357], [-7.708, -3.74, 22.377], [-3.356, -1.287, 22.356], [-7.699, -1.289, 22.321], [-7.727, -11.13, 22.328], [-3.364, -8.673, 22.335], [-7.732, -6.206, 22.365], [-3.358, -3.739, 22.384], [-1.18, -0.047, 22.311], [-9.921, -9.904, 22.357], [-5.554, -7.444, 22.355], [-9.897, -4.975, 22.39], [-5.518, -2.51, 22.335], [-5.546, -9.873, 23.836], [-9.903, -7.449, 23.897], [-5.553, -4.947, 23.842], [-1.206, -2.528, 23.796], [-5.521, -0.074, 23.821], [-6.915, -2.49, 24.26], [-2.62, -0.01, 24.258], [-11.345, -9.847, 24.3], [-7.018, -7.483, 24.298], [-2.645, -5.03, 24.318], [-8.437, -0.041, 24.652], [-8.428, -9.906, 24.724], [-4.077, -7.425, 24.73], [-8.457, -4.98, 24.777], [-4.024, -2.508, 24.898]]}, "structure_relaxed_in_r2scan": {"lattice_angstrom": [[-8.716, 0.0, 0.0], [-4.358, -12.304, 0.0], [-4.568, -3.969, 44.597]], "species": ["Ni", "Ni", "Ni", "Ni", "Ni", "Ni", "Ni", "Ni", "Ni", "Ni", "Ni", "Ni", "Ni", "Ni", "Ni", "Sc", "Sc", "Sc", "Sc", "Sc", "Al", "Ni", "Ni", "Ni", "Ni", "Sb", "Ni", "Sc", "Sc", "Sc", "Al", "Sb", "Al", "Sb", "Sb", "Sb", "Sb", "Sc", "Al", "Sc", "Sc", "Sb", "Sb", "Ga", "Ga", "Ga", "Sb", "Ga", "Sb", "Al", "Al", "Sb", "Sb", "Al", "Al", "Sb", "Sb", "Ga", "Sb", "Sb", "Ga", "Ga", "Ga", "Sb", "Sb", "Al", "Sb", "Al", "Sb", "Al", "Sb", "Al", "Ga", "Sb", "Ga", "Sb", "Ga", "Sb", "Ga", "Sb", "Sb", "Al", "Sb", "Al", "Sb", "Al", "Sb", "Al", "Ga", "Sb", "Ga", "Sb", "Ga", "Sb", "Ga", "Sb", "Sb", "Al", "Sb", "Al", "Sb", "Al", "Sb", "Al", "Ga", "Sb", "Ga", "Sb", "Ga", "Sb", "Ga", "Sb", "Sb", "Al", "Sb", "Al", "Al", "Sb", "Al", "Sb", "Ga", "Ga", "Sb", "Sb", "Ga", "Sb", "Sb", "Ga", "Al", "Sb", "Al", "Al", "Sb", "Al", "Sb", "Sb", "Sc", "Sb", "Sb", "Sb", "Sb", "Ga", "Sc", "Ga", "Ga", "Ga", "Sc", "Sc", "Sc", "Sc", "Ni", "Ni", "Sc", "Ni", "Ni", "Ni", "Sc", "Sc", "Sc", "Sc", "Ni", "Ni", "Ni", "Ni", "Ni", "Ni", "Ni", "Ni", "Ni", "Ni", "Ni", "Ni", "Ni", "Ni", "Ni", "Sc", "Sc", "Sc", "Sc", "Sc", "Ni", "Ni", "Ni", "Ni", "Ni", "Sc", "Sc", "Sc", "Sc", "Sc", "Ni", "Ni", "Ni", "Ni", "Ni", "Ni", "Ni", "Ni", "Ni", "Ni", "Ni", "Ni", "Ni", "Ni", "Ni", "Sc", "Sc", "Sc", "Sc", "Sc", "Ni", "Ni", "Ni", "Ni", "Ni", "Sc", "Sc", "Sc", "Sc", "Sc"], "cartesian_positions_angstrom": [[-8.199, -10.845, -18.535], [-1.686, -2.204, -18.437], [-6.027, -9.582, -18.42], [-10.361, -9.55, -18.461], [-10.39, -12.146, -18.404], [-3.852, -8.351, -18.409], [-6.043, -7.122, -18.396], [-6.09, -12.078, -18.374], [-8.252, -0.994, -18.352], [-3.942, -3.453, -18.328], [-10.385, -7.14, -18.365], [-10.358, -4.749, -18.308], [-8.189, -5.941, -18.362], [-6.083, -2.268, -18.297], [-6.064, -4.71, -18.264], [-8.032, -8.403, -17.01], [-8.248, -3.574, -16.953], [-3.936, -5.863, -16.939], [-3.699, -0.899, -16.847], [-4.57, -10.896, -16.67], [-9.638, -10.821, -16.651], [-5.268, -8.247, -16.462], [-0.979, -1.136, -16.388], [-9.441, -6.088, -16.311], [-7.119, -10.716, -16.32], [-2.448, -3.477, -16.19], [-5.434, -3.506, -16.136], [-11.09, -8.33, -16.123], [-6.88, -0.952, -16.075], [-6.703, -5.953, -15.669], [-6.35, -9.131, -14.592], [-11.39, -10.719, -14.528], [-6.978, -3.39, -14.256], [-8.829, -7.689, -14.197], [-4.301, -7.301, -14.206], [-4.833, -1.658, -14.129], [-9.115, -1.648, -14.019], [-8.53, -10.965, -14.098], [-4.335, -4.524, -14.045], [-9.635, -4.767, -14.043], [-2.734, -2.274, -12.357], [-6.33, -10.503, -12.072], [-6.709, -4.868, -12.034], [-8.712, -0.051, -11.899], [-9.092, -6.221, -11.792], [-4.214, 0.003, -11.666], [-10.83, -10.9, -11.668], [-2.707, -5.03, -11.779], [-4.156, -7.268, -10.093], [-6.712, -3.16, -9.951], [-6.284, -8.974, -9.895], [-8.923, -1.648, -9.767], [-8.651, -7.739, -9.719], [-2.322, -3.382, -9.736], [-10.951, -9.074, -9.691], [-4.44, -1.675, -9.64], [-6.498, -10.66, -7.726], [-4.37, -6.211, -7.669], [-6.513, -4.593, -7.659], [-10.954, -10.786, -7.635], [-0.072, -0.023, -7.631], [-8.696, -12.22, -7.601], [-8.655, -6.146, -7.599], [-2.177, -4.727, -7.504], [-8.716, -7.684, -5.448], [-10.896, -9.228, -5.448], [-4.358, -7.684, -5.448], [-6.537, -9.228, -5.448], [-4.358, -1.532, -5.448], [-6.537, -3.076, -5.448], [-8.716, -1.532, -5.448], [-2.179, -3.076, -5.448], [-8.716, -6.152, -3.269], [-10.896, -10.772, -3.269], [-4.358, -6.152, -3.269], [-6.537, -10.772, -3.269], [-4.358, 0.0, -3.269], [-6.537, -4.62, -3.269], [0.0, 0.0, -3.269], [-2.179, -4.62, -3.269], [-8.716, -7.684, -1.09], [-10.896, -9.228, -1.09], [-4.358, -7.684, -1.09], [-6.537, -9.228, -1.09], [-4.358, -1.532, -1.09], [-6.537, -3.076, -1.09], [-8.716, -1.532, -1.09], [-2.179, -3.076, -1.09], [-8.716, -6.152, 1.09], [-10.896, -10.772, 1.09], [-4.358, -6.152, 1.09], [-6.537, -10.772, 1.09], [-4.358, 0.0, 1.09], [-6.537, -4.62, 1.09], [0.0, 0.0, 1.09], [-2.179, -4.62, 1.09], [-8.716, -7.684, 3.269], [-10.896, -9.228, 3.269], [-4.358, -7.684, 3.269], [-6.537, -9.228, 3.269], [-4.358, -1.532, 3.269], [-6.537, -3.076, 3.269], [-8.716, -1.532, 3.269], [-2.179, -3.076, 3.269], [-8.716, -6.152, 5.448], [-10.896, -10.772, 5.448], [-4.358, -6.152, 5.448], [-6.537, -10.772, 5.448], [-4.358, 0.0, 5.448], [-6.537, -4.62, 5.448], [0.0, 0.0, 5.448], [-2.179, -4.62, 5.448], [-4.355, -7.694, 7.596], [-6.545, -9.208, 7.617], [-8.722, -1.549, 7.613], [-6.534, -3.071, 7.616], [-10.887, -9.215, 7.618], [-4.353, -1.535, 7.623], [-2.182, -3.1, 7.645], [-8.718, -7.654, 7.659], [-4.363, -12.267, 9.735], [-8.722, -12.223, 9.73], [-6.501, -4.674, 9.76], [-6.528, -10.753, 9.787], [-4.349, -6.239, 9.805], [-10.913, -10.743, 9.8], [-2.212, -4.652, 9.834], [-8.717, -6.154, 9.891], [-6.506, -3.036, 11.81], [-8.749, -1.509, 11.906], [-2.22, -3.018, 11.935], [-10.919, -9.199, 11.983], [-4.336, -1.341, 11.967], [-6.481, -9.281, 12.011], [-4.368, -7.64, 12.043], [-8.693, -7.735, 12.06], [-6.658, -0.958, 13.961], [-6.155, -10.738, 14.335], [-2.202, -4.069, 14.36], [-10.781, -10.446, 14.362], [-6.535, -3.808, 14.383], [-8.357, -12.308, 14.446], [-4.934, -6.165, 14.532], [-7.89, -7.373, 14.642], [-10.724, -6.76, 14.668], [-0.652, -1.286, 14.779], [-4.247, -2.586, 16.074], [-8.54, -4.996, 16.186], [-8.626, -9.864, 16.303], [-12.523, -11.661, 16.359], [-5.464, -0.205, 16.339], [-1.462, -2.703, 16.411], [-3.341, -8.471, 16.439], [-9.52, -7.351, 16.555], [-5.658, -4.889, 16.568], [-5.697, -9.819, 16.568], [-7.267, -2.339, 16.926], [-2.548, -0.111, 17.006], [-6.684, -7.434, 17.084], [-2.859, -5.196, 17.067], [-0.527, -1.284, 18.345], [-9.222, -3.744, 18.431], [-4.818, -1.317, 18.404], [-9.139, -11.217, 18.445], [-2.679, -2.53, 18.454], [-4.818, -6.208, 18.458], [-7.029, -4.971, 18.509], [-4.83, -3.753, 18.48], [-6.936, -0.143, 18.432], [-7.033, -9.895, 18.524], [-9.15, -8.638, 18.519], [-9.163, -6.193, 18.559], [-4.848, -8.68, 18.532], [-4.934, -11.122, 18.524], [-2.567, -7.376, 18.538], [-7.082, -7.453, 20.022], [-2.612, -4.942, 20.015], [-6.965, -2.552, 19.918], [-2.7, -0.035, 19.966], [-11.341, -9.932, 19.511], [-8.428, -0.091, 20.344], [-8.502, -9.934, 20.423], [-4.105, -7.414, 20.415], [-8.471, -4.919, 20.439], [-4.092, -2.504, 20.395], [-5.447, -9.892, 20.892], [-9.968, -7.52, 20.937], [-5.52, -5.017, 20.875], [-1.135, -2.466, 20.823], [-5.595, -0.013, 20.87], [-12.065, -11.118, 22.312], [-7.742, -8.68, 22.348], [-3.362, -6.205, 22.357], [-7.702, -3.745, 22.367], [-3.363, -1.284, 22.351], [-7.698, -1.293, 22.313], [-7.724, -11.124, 22.336], [-3.364, -8.681, 22.328], [-7.734, -6.21, 22.368], [-3.359, -3.73, 22.358], [-1.179, -0.055, 22.292], [-9.925, -9.91, 22.351], [-5.558, -7.448, 22.359], [-9.898, -4.978, 22.383], [-5.519, -2.514, 22.326], [-5.552, -9.879, 23.834], [-9.904, -7.436, 23.895], [-5.55, -4.951, 23.83], [-1.216, -2.531, 23.761], [-5.518, -0.081, 23.808], [-6.905, -2.498, 24.256], [-2.611, -0.009, 24.252], [-11.347, -9.863, 24.297], [-7.012, -7.478, 24.32], [-2.66, -5.001, 24.304], [-8.434, -0.066, 24.64], [-8.422, -9.894, 24.712], [-4.09, -7.424, 24.712], [-8.452, -4.972, 24.757], [-4.017, -2.506, 24.894]]}}, {"contact_face": "(110)", "contact_strains_percent": [3.9, 3.7], "area_angstrom2": 107.2, "formula": "Al24Ga22Ni67Sb48Sc39", "electron_barrier_eV": 0.3, "hole_barrier_eV": 0.54, "interface_energy_J_per_m2": 0.28, "k_mesh": [4, 2, 1], "largest_force_eV_per_angstrom": 0.037, "relaxation_settled": true, "thickest_mixed_layer_angstrom": 2.0, "contact_atoms": 106, "contact_atoms_over_3.6_angstrom_from_the_semiconductors": 66, "structure_from_the_learned_potential": {"lattice_angstrom": [[8.716, 0.0, 0.0], [0.0, 12.304, 0.0], [-3.958, -5.731, 39.188]], "species": ["Sc", "Sc", "Ni", "Sc", "Ni", "Sc", "Ni", "Ni", "Ni", "Sc", "Ni", "Sc", "Ni", "Ni", "Ni", "Ni", "Ni", "Ni", "Ni", "Ni", "Sc", "Sc", "Ni", "Sc", "Sc", "Ni", "Ni", "Ni", "Sc", "Sc", "Ga", "Ga", "Sb", "Sb", "Sb", "Sb", "Al", "Sc", "Sc", "Sb", "Al", "Sb", "Sb", "Sb", "Al", "Al", "Sb", "Sb", "Sb", "Ga", "Ga", "Ga", "Sb", "Ga", "Sb", "Al", "Sb", "Al", "Sb", "Al", "Sb", "Al", "Ga", "Sb", "Ga", "Sb", "Ga", "Sb", "Ga", "Sb", "Sb", "Al", "Sb", "Al", "Sb", "Al", "Sb", "Al", "Ga", "Sb", "Ga", "Sb", "Ga", "Sb", "Ga", "Sb", "Sb", "Al", "Sb", "Al", "Sb", "Al", "Sb", "Al", "Ga", "Sb", "Ga", "Sb", "Ga", "Sb", "Ga", "Sb", "Sb", "Sb", "Sb", "Al", "Al", "Al", "Sb", "Al", "Ga", "Ga", "Ga", "Sb", "Sb", "Ga", "Sb", "Sb", "Sb", "Sc", "Sb", "Ni", "Sb", "Sb", "Al", "Al", "Al", "Al", "Sc", "Sc", "Ni", "Sc", "Ni", "Ni", "Ni", "Sc", "Ni", "Sc", "Sc", "Ni", "Ni", "Ni", "Ni", "Ni", "Ni", "Ni", "Ni", "Sc", "Sc", "Ni", "Ni", "Ni", "Ni", "Ni", "Sc", "Sc", "Sc", "Sc", "Ni", "Ni", "Ni", "Ni", "Ni", "Ni", "Ni", "Ni", "Ni", "Ni", "Ni", "Ni", "Sc", "Sc", "Sc", "Sc", "Sc", "Sc", "Ni", "Ni", "Ni", "Ni", "Ni", "Ni", "Ni", "Ni", "Ni", "Ni", "Ni", "Ni", "Sc", "Sc", "Sc", "Sc", "Sc", "Sc", "Ni", "Ni", "Ni", "Ni", "Ni", "Ni"], "cartesian_positions_angstrom": [[0.653, 2.184, -16.02], [6.484, 6.376, -16.003], [2.184, 4.862, -15.982], [6.586, 3.346, -15.996], [8.007, 8.971, -15.954], [3.708, 7.538, -15.974], [0.767, 6.928, -15.95], [3.606, 2.807, -15.949], [6.501, 11.013, -15.909], [3.605, 10.578, -15.895], [5.047, 0.742, -15.868], [0.607, 11.431, -15.744], [5.867, 8.98, -14.791], [0.072, 4.925, -14.759], [4.306, 4.815, -14.755], [1.488, 8.951, -14.717], [2.876, 0.806, -14.714], [7.156, 0.698, -14.663], [6.546, 4.883, -13.79], [7.967, 2.834, -13.744], [8.066, 7.465, -13.733], [2.031, 3.293, -13.694], [5.115, 6.935, -13.667], [5.008, 2.377, -13.676], [2.31, 6.329, -13.654], [3.725, 8.996, -13.619], [2.19, 11.009, -13.6], [0.642, 0.81, -13.597], [5.001, 11.459, -13.275], [8.354, 10.827, -12.716], [8.548, 4.781, -12.418], [4.532, 5.032, -12.392], [6.052, 8.87, -12.188], [1.633, 8.712, -12.12], [2.803, 0.816, -12.116], [7.041, 1.103, -12.021], [2.153, 4.843, -11.14], [3.936, 7.392, -10.794], [0.714, 1.707, -10.404], [4.377, 11.038, -9.862], [6.487, 2.813, -9.86], [4.373, 4.451, -9.715], [8.58, 4.506, -9.715], [0.038, 11.046, -9.678], [2.181, 9.574, -9.587], [6.527, 9.562, -9.582], [2.156, 1.739, -7.769], [2.265, 7.63, -7.723], [6.621, 7.721, -7.654], [4.494, 6.139, -7.621], [0.039, 6.142, -7.617], [4.194, 0.049, -7.576], [6.461, 1.489, -7.557], [0.038, 0.179, -7.438], [8.716, 10.772, -5.448], [6.537, 9.228, -5.448], [8.716, 4.62, -5.448], [6.537, 3.076, -5.448], [4.358, 10.772, -5.448], [2.179, 9.228, -5.448], [4.358, 4.62, -5.448], [2.179, 3.076, -5.448], [8.716, 0.0, -3.269], [6.537, 7.684, -3.269], [8.716, 6.152, -3.269], [6.537, 1.532, -3.269], [4.358, 0.0, -3.269], [2.179, 7.684, -3.269], [4.358, 6.152, -3.269], [2.179, 1.532, -3.269], [8.716, 10.772, -1.09], [6.537, 9.228, -1.09], [8.716, 4.62, -1.09], [6.537, 3.076, -1.09], [4.358, 10.772, -1.09], [2.179, 9.228, -1.09], [4.358, 4.62, -1.09], [2.179, 3.076, -1.09], [8.716, 0.0, 1.09], [6.537, 7.684, 1.09], [8.716, 6.152, 1.09], [6.537, 1.532, 1.09], [4.358, 0.0, 1.09], [2.179, 7.684, 1.09], [4.358, 6.152, 1.09], [2.179, 1.532, 1.09], [8.716, 10.772, 3.269], [6.537, 9.228, 3.269], [8.716, 4.62, 3.269], [6.537, 3.076, 3.269], [4.358, 10.772, 3.269], [2.179, 9.228, 3.269], [4.358, 4.62, 3.269], [2.179, 3.076, 3.269], [8.716, 0.0, 5.448], [6.537, 7.684, 5.448], [8.716, 6.152, 5.448], [6.537, 1.532, 5.448], [4.358, 0.0, 5.448], [2.179, 7.684, 5.448], [4.358, 6.152, 5.448], [2.179, 1.532, 5.448], [4.382, 4.554, 7.525], [4.349, 10.605, 7.547], [0.017, 4.68, 7.593], [6.596, 3.086, 7.599], [2.15, 3.088, 7.627], [2.101, 9.177, 7.684], [8.692, 10.782, 7.69], [6.591, 9.155, 7.708], [4.438, 6.307, 9.465], [4.326, 12.233, 9.552], [8.7, 6.288, 9.736], [6.516, 1.612, 9.82], [2.037, 1.59, 9.854], [8.635, 12.284, 9.901], [2.281, 7.764, 10.023], [6.533, 7.836, 10.068], [8.402, 3.885, 11.156], [4.268, 1.728, 11.581], [4.101, 4.731, 11.639], [1.135, 5.91, 11.851], [4.632, 11.302, 12.339], [0.262, 11.26, 12.393], [8.08, 7.408, 12.526], [1.924, 3.31, 12.587], [3.108, 7.193, 12.634], [6.245, 3.299, 12.729], [5.652, 8.934, 13.671], [2.486, 9.798, 13.84], [5.52, 1.17, 13.873], [8.304, 1.617, 13.889], [4.014, 3.15, 13.904], [6.871, 11.416, 13.912], [8.361, 9.343, 13.963], [8.506, 4.824, 13.989], [2.593, 5.255, 13.989], [2.523, 0.606, 13.984], [5.465, 5.847, 14.05], [1.162, 7.321, 14.073], [7.548, 7.287, 14.914], [3.466, 7.472, 14.938], [1.742, 3.103, 14.956], [4.702, 11.437, 14.999], [6.28, 3.26, 15.032], [0.368, 11.476, 15.006], [2.545, 11.409, 16.179], [4.098, 1.733, 16.209], [6.926, 9.902, 16.214], [4.051, 9.42, 16.197], [1.085, 1.16, 16.227], [8.384, 3.21, 16.246], [5.502, 7.384, 16.24], [6.94, 5.281, 16.248], [6.898, 0.618, 16.282], [1.081, 8.883, 16.292], [3.984, 4.718, 16.294], [1.234, 5.856, 16.293], [1.872, 3.226, 17.348], [4.733, 11.469, 17.358], [7.694, 7.344, 17.344], [6.208, 3.231, 17.405], [0.377, 11.414, 17.369], [3.309, 7.354, 17.36], [4.035, 3.233, 18.577], [6.922, 11.433, 18.563], [1.128, 7.347, 18.582], [2.588, 5.287, 18.57], [5.484, 1.187, 18.582], [8.366, 9.384, 18.573], [5.532, 5.832, 18.572], [8.429, 1.729, 18.58], [2.622, 9.93, 18.586], [8.362, 4.759, 18.573], [2.557, 0.661, 18.552], [5.449, 8.854, 18.577], [6.206, 3.235, 19.762], [0.393, 11.442, 19.721], [3.294, 7.332, 19.747], [1.853, 3.242, 19.717], [4.749, 11.428, 19.722], [7.65, 7.332, 19.732], [8.4, 3.264, 20.9], [2.576, 11.444, 20.883], [5.468, 7.305, 20.917], [6.93, 5.29, 20.918], [1.123, 1.19, 20.884], [4.023, 9.381, 20.901], [1.166, 5.806, 20.931], [4.081, 1.746, 20.912], [6.963, 9.926, 20.899], [4.02, 4.779, 20.925], [6.918, 0.658, 20.908], [1.071, 8.833, 20.911], [1.87, 3.249, 22.069], [4.756, 11.45, 22.073], [7.635, 7.318, 22.106], [6.248, 3.265, 22.118], [0.406, 11.436, 22.077], [3.278, 7.336, 22.137]]}, "structure_relaxed_in_r2scan": {"lattice_angstrom": [[8.716, 0.0, 0.0], [0.0, 12.304, 0.0], [-3.956, -5.731, 39.186]], "species": ["Sc", "Sc", "Ni", "Sc", "Ni", "Sc", "Ni", "Ni", "Ni", "Sc", "Ni", "Sc", "Ni", "Ni", "Ni", "Ni", "Ni", "Ni", "Ni", "Ni", "Sc", "Sc", "Ni", "Sc", "Sc", "Ni", "Ni", "Ni", "Sc", "Sc", "Ga", "Ga", "Sb", "Sb", "Sb", "Sb", "Al", "Sc", "Sc", "Sb", "Al", "Sb", "Sb", "Sb", "Al", "Al", "Sb", "Sb", "Sb", "Ga", "Ga", "Ga", "Sb", "Ga", "Sb", "Al", "Sb", "Al", "Sb", "Al", "Sb", "Al", "Ga", "Sb", "Ga", "Sb", "Ga", "Sb", "Ga", "Sb", "Sb", "Al", "Sb", "Al", "Sb", "Al", "Sb", "Al", "Ga", "Sb", "Ga", "Sb", "Ga", "Sb", "Ga", "Sb", "Sb", "Al", "Sb", "Al", "Sb", "Al", "Sb", "Al", "Ga", "Sb", "Ga", "Sb", "Ga", "Sb", "Ga", "Sb", "Sb", "Sb", "Sb", "Al", "Al", "Al", "Sb", "Al", "Ga", "Ga", "Ga", "Sb", "Sb", "Ga", "Sb", "Sb", "Sb", "Sc", "Sb", "Ni", "Sb", "Sb", "Al", "Al", "Al", "Al", "Sc", "Sc", "Ni", "Sc", "Ni", "Ni", "Ni", "Sc", "Ni", "Sc", "Sc", "Ni", "Ni", "Ni", "Ni", "Ni", "Ni", "Ni", "Ni", "Sc", "Sc", "Ni", "Ni", "Ni", "Ni", "Ni", "Sc", "Sc", "Sc", "Sc", "Ni", "Ni", "Ni", "Ni", "Ni", "Ni", "Ni", "Ni", "Ni", "Ni", "Ni", "Ni", "Sc", "Sc", "Sc", "Sc", "Sc", "Sc", "Ni", "Ni", "Ni", "Ni", "Ni", "Ni", "Ni", "Ni", "Ni", "Ni", "Ni", "Ni", "Sc", "Sc", "Sc", "Sc", "Sc", "Sc", "Ni", "Ni", "Ni", "Ni", "Ni", "Ni"], "cartesian_positions_angstrom": [[0.667, 2.176, -16.023], [6.48, 6.384, -16.003], [2.183, 4.866, -15.972], [6.598, 3.342, -15.996], [8.006, 8.975, -15.952], [3.698, 7.54, -15.982], [0.771, 6.931, -15.954], [3.593, 2.812, -15.957], [6.499, 11.01, -15.888], [3.599, 10.584, -15.887], [5.042, 0.745, -15.884], [0.597, 11.422, -15.749], [5.848, 8.974, -14.798], [0.037, 4.918, -14.79], [4.328, 4.824, -14.767], [1.512, 8.962, -14.721], [2.86, 0.796, -14.73], [7.162, 0.71, -14.668], [6.546, 4.88, -13.782], [7.956, 2.837, -13.746], [8.074, 7.455, -13.746], [2.004, 3.307, -13.687], [5.115, 6.927, -13.67], [5.002, 2.39, -13.7], [2.32, 6.352, -13.66], [3.73, 9.003, -13.609], [2.194, 11.014, -13.588], [0.64, 0.811, -13.608], [5.007, 11.441, -13.297], [8.346, 10.833, -12.746], [8.57, 4.811, -12.445], [4.529, 5.014, -12.408], [6.053, 8.848, -12.209], [1.64, 8.758, -12.131], [2.813, 0.841, -12.158], [7.057, 1.109, -12.037], [2.141, 4.91, -11.174], [3.914, 7.353, -10.844], [0.745, 1.713, -10.431], [4.403, 11.024, -9.852], [6.531, 2.826, -9.883], [4.36, 4.388, -9.718], [8.624, 4.498, -9.709], [0.035, 11.05, -9.669], [2.192, 9.581, -9.575], [6.544, 9.538, -9.605], [2.154, 1.72, -7.748], [2.243, 7.634, -7.715], [6.609, 7.711, -7.66], [4.474, 6.118, -7.651], [0.021, 6.139, -7.616], [4.202, 0.038, -7.578], [6.451, 1.496, -7.568], [0.023, 0.178, -7.427], [8.716, 10.772, -5.448], [6.537, 9.228, -5.448], [8.716, 4.62, -5.448], [6.537, 3.076, -5.448], [4.358, 10.772, -5.448], [2.179, 9.228, -5.448], [4.358, 4.62, -5.448], [2.179, 3.076, -5.448], [8.716, 0.0, -3.269], [6.537, 7.684, -3.269], [8.716, 6.152, -3.269], [6.537, 1.532, -3.269], [4.358, 0.0, -3.269], [2.179, 7.684, -3.269], [4.358, 6.152, -3.269], [2.179, 1.532, -3.269], [8.716, 10.772, -1.09], [6.537, 9.228, -1.09], [8.716, 4.62, -1.09], [6.537, 3.076, -1.09], [4.358, 10.772, -1.09], [2.179, 9.228, -1.09], [4.358, 4.62, -1.09], [2.179, 3.076, -1.09], [8.716, 0.0, 1.09], [6.537, 7.684, 1.09], [8.716, 6.152, 1.09], [6.537, 1.532, 1.09], [4.358, 0.0, 1.09], [2.179, 7.684, 1.09], [4.358, 6.152, 1.09], [2.179, 1.532, 1.09], [8.716, 10.772, 3.269], [6.537, 9.228, 3.269], [8.716, 4.62, 3.269], [6.537, 3.076, 3.269], [4.358, 10.772, 3.269], [2.179, 9.228, 3.269], [4.358, 4.62, 3.269], [2.179, 3.076, 3.269], [8.716, 0.0, 5.448], [6.537, 7.684, 5.448], [8.716, 6.152, 5.448], [6.537, 1.532, 5.448], [4.358, 0.0, 5.448], [2.179, 7.684, 5.448], [4.358, 6.152, 5.448], [2.179, 1.532, 5.448], [4.378, 4.577, 7.536], [4.349, 10.622, 7.553], [0.015, 4.679, 7.599], [6.582, 3.093, 7.595], [2.16, 3.084, 7.636], [2.103, 9.172, 7.693], [8.694, 10.786, 7.679], [6.591, 9.16, 7.708], [4.447, 6.33, 9.491], [4.304, 12.207, 9.594], [8.728, 6.3, 9.733], [6.496, 1.599, 9.793], [2.01, 1.577, 9.85], [8.609, 12.265, 9.912], [2.299, 7.798, 10.057], [6.56, 7.85, 10.074], [8.437, 3.869, 11.136], [4.259, 1.764, 11.554], [4.087, 4.73, 11.634], [1.152, 5.925, 11.834], [4.668, 11.346, 12.372], [0.311, 11.305, 12.407], [8.062, 7.407, 12.573], [1.928, 3.331, 12.615], [3.134, 7.19, 12.66], [6.238, 3.32, 12.723], [5.662, 8.948, 13.66], [2.464, 9.8, 13.84], [5.517, 1.182, 13.846], [8.285, 1.621, 13.889], [3.998, 3.149, 13.944], [6.894, 11.437, 13.923], [8.367, 9.364, 13.969], [8.48, 4.822, 13.986], [2.588, 5.253, 14.014], [2.536, 0.612, 14.007], [5.453, 5.839, 14.083], [1.186, 7.332, 14.048], [7.556, 7.293, 14.94], [3.45, 7.459, 14.984], [1.736, 3.097, 14.96], [4.718, 11.451, 15.022], [6.274, 3.262, 15.031], [0.35, 11.47, 15.04], [2.547, 11.4, 16.198], [4.126, 1.738, 16.21], [6.908, 9.891, 16.217], [4.057, 9.412, 16.196], [1.089, 1.164, 16.239], [8.38, 3.209, 16.233], [5.498, 7.376, 16.246], [6.944, 5.276, 16.257], [6.905, 0.603, 16.296], [1.056, 8.879, 16.285], [3.974, 4.726, 16.313], [1.23, 5.856, 16.28], [1.868, 3.228, 17.35], [4.729, 11.454, 17.368], [7.69, 7.336, 17.356], [6.204, 3.224, 17.408], [0.385, 11.42, 17.386], [3.309, 7.363, 17.376], [4.036, 3.224, 18.58], [6.922, 11.422, 18.569], [1.125, 7.343, 18.59], [2.582, 5.286, 18.576], [5.485, 1.184, 18.58], [8.368, 9.381, 18.575], [5.537, 5.826, 18.576], [8.435, 1.736, 18.584], [2.623, 9.928, 18.584], [8.361, 4.761, 18.572], [2.554, 0.658, 18.543], [5.449, 8.852, 18.586], [6.216, 3.239, 19.759], [0.391, 11.437, 19.731], [3.3, 7.33, 19.75], [1.852, 3.245, 19.717], [4.749, 11.425, 19.724], [7.647, 7.328, 19.73], [8.398, 3.267, 20.904], [2.575, 11.438, 20.884], [5.469, 7.294, 20.918], [6.928, 5.292, 20.931], [1.128, 1.189, 20.884], [4.027, 9.38, 20.902], [1.168, 5.8, 20.928], [4.077, 1.736, 20.902], [6.964, 9.929, 20.9], [4.023, 4.775, 20.915], [6.912, 0.654, 20.898], [1.069, 8.835, 20.908], [1.878, 3.252, 22.07], [4.774, 11.455, 22.068], [7.642, 7.325, 22.096], [6.239, 3.253, 22.111], [0.389, 11.435, 22.078], [3.267, 7.32, 22.138]]}}], "notes_on_the_results": {"notes": ["the chemical potentials given are in the middle of the range that the two crystals allow; the search could add or remove atoms at those, as if from a reservoir, and the interface energy includes what that gained; had the two crystals been their only source, with pure elements left over, the same cells would give about 0.8 J/m², or less if those elements reacted in turn", "in all of its cells the two crystals have mixed, so the interface isn't abrupt: the barrier there is that of the mixed layer found, and not of the contact's own crystal and face, and the interface energy includes the heat of that reaction, as far as this thin cell and short search let it go"]}, "run_times": ["structure search with the learned potential PET-MAD, 2 runs (200 to 220 atoms): 1,195 to 1,295 s each on 16 vCPUs (AMD EPYC, Intel Xeon).", "r²SCAN relaxation in our DFT code, 2 runs (200 to 220 atoms): 238 to 381 s each on 60 vCPUs (AMD EPYC).", "r²SCAN single point in our DFT code (220 atoms): 669 s on 60 vCPUs (AMD EPYC).", "r²SCAN single point in our DFT code (200 atoms): 159 s on 60 vCPUs (AMD EPYC)."]}